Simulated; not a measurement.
{"formula": "Ra2NiWO6", "space_group": "Fm-3m", "property": "magnetic ordering temperature, exchange couplings and magnons", "method": {"name": "r²SCAN+U (U = 2.4 eV on Ni and 3 eV on W) fit to collinear orders' energies, with a classical Monte Carlo", "program": "The DFT code and UppASD 6.0.2", "known_error": "On oxides and fluorides with a U it was mostly too low, and came within a quarter of the measured ordering temperature for 7 of 9 in our first test but only 1 of 11 in a second, where it gave 0.1 to 2 times the measured one, and it was far too high for a ferromagnetic iodide."}, "notes": ["The couplings are from the energies of collinear orders, with the relaxed crystal held. 10 runs were made, in cells of up to 40 atoms. The k-meshes have 16 to 36 points.", "The Curie–Weiss temperature is much rougher than an ordering temperature, and can have the wrong sign where couplings compete.", "A coupling's neighbours are the number of such pairs that an atom of its first site has, on average.", "With the same couplings, quantum spins S would have mean-field and Curie–Weiss temperatures (S + 1)/S times as large as these classical ones.", "With a U the couplings and magnons may still be too strong. Classical spins order too low, which can hide that in the temperature.", "The values leave out spin–orbit coupling.", "The remaining notes are on the crystal's structure and ground state.", "Nearly all the compounds of Ra from which the hull is built are copies of like elements' compounds, so a missing competing phase is likelier than usual.", "In our tests on oxides of divalent Mn or Ni, the gap in r²SCAN with a U was mostly too narrow, by up to 1.8 eV.", "With spin–orbit coupling a gap in r²SCAN+U is usually too narrow, so it needn't be nearer the real one than the gap without.", "r²SCAN+U can choose the wrong magnetic order, or give one to a crystal that really has none."], "caution": "Some of these results are doubtful; see the notes after them.", "values": {"neel_temperature_K": 28, "mean_field_temperature_K": 38, "curie_weiss_temperature_K": -40, "model_keeps_the_order": true, "magnon_bandwidth_meV": 10.0, "mean_spins_with_what_they_induce_μB": {"Ni": 2.0}, "chief_couplings": [{"pair": "Ni–Ni", "distance_Å": 5.81, "neighbours": 12, "spins": "half opposed", "J_meV": -0.04}, {"pair": "Ni–Ni", "distance_Å": 8.21, "neighbours": 6, "spins": "opposed", "J_meV": -1.63}]}, "structure": {"cell": {"a": 8.211}, "sites": [["Ra", "8c", 0.25, 0.25, 0.25], ["Ni", "4a", 0, 0, 0], ["W", "4b", 0.5, 0.5, 0.5], ["O", "24e", 0.2639, 0, 0]], "relaxed_in": "r²SCAN+U (U = 2.4 eV on Ni and 3 eV on W)", "starting_structure": "a guess, made by putting other elements into another crystal's structure, with its cell estimated from like compounds, by learned potentials and a fit to DFT's volumes"}, "ground_state": {"method": "r²SCAN+U", "program": "dft", "energy_above_hull_meV_per_atom": 2, "magnetic_order": "antiferromagnetic"}, "notes_on_the_results": {"notes": ["They are fitted to E = −Σ J e·e over pairs of unit vectors, so a positive J favours parallel spins. There are 2 couplings, out to 8.2 Å, which take in those of longer bonds. The fit misses the energies by 0.04 meV per spin, where those energies span 10.0 meV per spin.", "All of one atom's couplings add up to: Ni +9.76 meV. In such a sum each counts as positive where it favours this order. In the model, parallel spins lie 10.0 meV per spin above this order, with the structure held.", "In the model this order is stable against every small turn, so no spiral, canting or other order lies lower.", "The order's stiffness depends on distant couplings, which stand in for all longer ones, so the Monte Carlo's figure is rough.", "The magnons are from linear spin-wave theory without anisotropy, and long waves travel at 7.2 km/s. But the long waves depend too much on distant couplings for that to be given as a value."]}, "run_times": {"this_property": ["r²SCAN+U single point, 8 runs (spin-polarised): from 30 s (20 atoms, 32 k-points) to 8.7 min (40 atoms, 16 k-points) on 4 vCPUs (Intel Xeon), summing to 20 min.", "r²SCAN+U single point, 2 runs (40 atoms, 16 k-points, spin-polarised): 41 to 52 s each on 16 vCPUs (Intel Xeon).", "UppASD, classical Heisenberg Monte Carlo temperature scan with the model's ground state and spin waves (2 spins and 18 couplings per cell, supercells of some thousands of spins): 23 s on 16 vCPUs (AMD EPYC).", "Together these used 1.8 vCPU-hours."]}}